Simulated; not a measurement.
{"formula": "ZrS2IBr", "space_group": "P-1", "property": "Bader charges", "method": {"name": "r²SCAN+rVV10, with Bader's analysis of the density", "program": "our DFT code", "known_error": "In our tests on over 100 crystals, our DFT code's and VASP's mean charges of an element differed by 0.01 e in the median, and by about 0.3 e at most, in perchlorates, where our DFT code's match a calculation with all the electrons."}, "notes": ["A Bader charge is not an oxidation state: in a salt it's usually smaller, and in an alloy it also counts how the atoms share the space.", "Our own script averages the atoms' charges, and gives any maximum of the density on a bond between two like atoms of a non-metal or metalloid to those atoms.", "The values leave out spin–orbit coupling.", "The remaining notes are on the crystal's structure and ground state.", "The gap in r²SCAN+rVV10 is typically 20 to 30% too narrow, by our tests."], "structure": {"cell": {"a": 6.954, "b": 7.011, "c": 7.331, "alpha": 71.03, "beta": 66.93, "gamma": 61.67}, "sites": [["Zr", "2i", 0.2235, 0.1302, 0.5004], ["S", "2i", 0.407, 0.9635, 0.7996], ["S", "2i", 0.4621, 0.237, 0.616], ["I", "2i", 0.1821, 0.5767, 0.2357], ["Br", "2i", 0.0131, 0.8376, 0.7349]], "relaxed_in": "r²SCAN+rVV10", "starting_structure": "a calculated one from the Open Quantum Materials Database"}, "values": {"mean_charges_e": {"Zr": 2.06, "S": -0.47, "I": -0.51, "Br": -0.61}, "mean_basin_volumes_Å3": {"Zr": 12.8, "S": 26.1, "I": 43.2, "Br": 33.6}}, "ground_state": {"method": "r²SCAN+rVV10", "program": "our DFT code", "energy_above_hull_meV_per_atom": 8, "magnetic_order": "none"}, "run_times": {"this_property": ["Our DFT code, r²SCAN+rVV10 single point with Bader charges (10 atoms, 180 k-points): 23 s on 16 vCPUs (Intel Xeon)."]}}